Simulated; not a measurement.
{"formula": "BiNbO4", "space_group": "Pnna", "property": "refractive index and optical absorption", "method": {"name": "r²SCAN by independent particles, moved to HSE06's gap, without excitons, local fields, phonons or spin–orbit coupling", "program": "dft", "known_error": "In our tests on 54 crystals with direct gaps over 1.2 eV, it missed the refractive index measured below the gap by 3% on average, while Abbe numbers were about a quarter too high, and absorption near the edge was often only half the measured."}, "notes": ["If p, d or f levels of Bi form a band edge, spin–orbit coupling mixes them, which can brighten a weak or forbidden transition, though not one that parity forbids.", "The onsets share the error of HSE06's gap. In our tests on 35 oxides of early transition metals to which it gave over 4 eV, HSE06's gap was always wider than the measured one, mostly an edge of absorption, by 1.0 eV on average.", "Coordinates of k are in the reciprocal axes of the conventional cell.", "The remaining notes are on the crystal's structure and ground state.", "With spin–orbit coupling a gap in r²SCAN is usually too narrow, so it needn't be nearer the real one than the gap without."], "caution": "Some of these results are doubtful; see the notes after them.", "structure": {"cell": {"a": 5.709, "b": 11.725, "c": 5.017}, "sites": [["Bi", "4c", 0.25, 0, 0.2183], ["Nb", "4d", 0.6514, 0.25, 0.25], ["O", "8e", 0.0826, 0.0985, 0.914], ["O", "8e", 0.1426, 0.6943, 0.0041]], "relaxed_in": "r²SCAN", "starting_structure": "a measured one from the Crystallography Open Database"}, "values": {"refractive_index_at_long_wavelengths": 2.28, "electronic_permittivity": 5.18, "refractive_index_at_589_nm": 2.35, "refractive_index_at_589_nm_by_polarisation": {"along a": 2.33, "along b": 2.38, "along c": 2.36}, "birefringence_at_long_wavelengths": 0.039, "birefringence_at_589_nm": 0.046, "abbe_number": 23, "onset_of_direct_absorption_at_1_per_μm_eV": 4.57, "onset_above_band_gap_eV": 0.22, "onset_of_direct_absorption_at_10_per_μm_eV": 4.82, "direct_absorption_at_589_nm_per_μm": 0, "efficiency_of_an_ideal_solar_cell_0.5_μm_thick_by_direct_absorption_percent": 0.0}, "measured": ["The measured optical gap is 3.08 eV, at an unstated temperature, by diffuse reflectance, on a polycrystal, taken here to be of the form with space group Pnna (Hossain et al., 2023).", "A measured optical gap includes the effect of vibrations, which usually narrow it, by as much as 1 eV in the widest gaps. The exciton's binding lowers it too, and only some calculations include that. It can lie above a calculated one where the gap is indirect or forbidden, or where it is read from a Tauc plot, which depends on the kind of transition that is assumed."], "ground_state": {"method": "r²SCAN", "program": "dft", "energy_above_hull_meV_per_atom": 0, "magnetic_order": "none"}, "notes_on_the_results": {"notes": ["Every transition is moved up by 0.92 eV, which makes the least direct gap 4.46 eV, as in HSE06. The band gap in HSE06 is 4.35 eV, and without phonons nothing is absorbed between the two.", "The transition across r²SCAN's least direct gap, at a point near k = (0.08, 0, 0), is weak: its Kane energy 2|p|²/m is 0.04 eV, as a mean over polarisations (0.00 along a, 0.00 along b and 0.12 along c). The first transition at that point whose mean Kane energy is 1 eV or more lies 1.05 eV higher.", "The polarisations' onsets lie close together: their spread, from where one reaches 1 per μm to where all do, is 0.07 eV.", "Up to 11 eV, the mean ε₂, smoothed, has a peak of 11 at 5.8 eV.", "Spin–orbit coupling, which is left out, narrows the least direct gap by 0.23 eV, and may move the onsets by as much.", "The remaining notes are on the crystal's structure and ground state.", "Without spin–orbit coupling, a wide gap in r²SCAN of an oxide of Bi is typically within about 10% of the measured edge of absorption."]}, "run_times": {"this_property": ["HSE06 single point with band energies (24 atoms, 18 k-points, bands at 4 k-points): 65 s on 16 vCPUs (AMD EPYC).", "r²SCAN single point with independent-particle optics, 2 runs (24 atoms, 48 k-points): 15 s (1 k-point for the optics, 62 empty bands) and 9.3 min (92 empty bands) on 4 vCPUs (AMD EPYC).", "Together these used 56 vCPU-minutes."]}}